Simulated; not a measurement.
{"material": "amorphous Ti₄₆Ta₃₄Al₂₀ oxide", "family": "optical oxide films and glasses", "design": {"base": "Ti", "second": "Al", "second_percent": 20, "third": "Ta", "third_percent": 34, "fourth": null, "fourth_percent": 0}, "nominal_atomic_percent": {"Al": 6.51, "O": 67.43, "Ta": 11.07, "Ti": 14.98}, "method": "One cell of this glass, which learned potentials quenched from the melt and DFT then relaxed. One cell's values scatter about the glass's. Springs kept the hot anions from pairing. So fast a quench leaves more disorder than a real glass has, and the composition may really crystallise or unmix. VASP then calculated the cells in r²SCAN+rVV10 at one k-point, without spin. A cell counts as relaxed if no force is over 0.15 eV/Å. A learned potential proposes how the ions follow a strain or a field, and directions in which it slides are pinned. That can leave one cell's modulus a fifth too high. The moduli are Voigt's averages, an upper bound. Neighbours are counted within 1.32 times the cation's usual distance to its three nearest anions, and their means are over the cations. The mean bond length averages each kind of bond's median. The formation energy is from the elements' crystals and molecules, whose runs had their own cutoff and k-meshes, with no correction. The electrons' responses are plain r²SCAN's. The spectrum is of independent electrons on a finer mesh, with the empty bands raised by HSE06's shift. Tauc's line is fitted where α is 30,000 to 200,000 per cm, and no gap is given where it ends well below the cells' lowest transitions. The index is at 633 nm, from ε∞ in a finite field, with that spectrum's dispersion.", "check_against_measurements": {"summary": "Against measurements on dense films and bulk glasses of oxides and oxynitrides, this method's mean error, and its root-mean-square error in a change, were: density 1% low and 5% (45 cases); Young's modulus 18% low and 21% (29 cases); index 1% high and 3% (34 cases); dielectric constant κ 3% low and 37% (76 cases); Tauc gap 13% low and 23% (31 cases, and 1 with no value). Over amorphous materials of all sorts, they were 1% high and 2% for 50 bond lengths, and 1% high and 13% for 53 coordination numbers. No formation energy or thermal conductivity was compared.", "properties": {"density": {"bar": "met", "least_change_taken_as_resolved": "12%"}, "Young's modulus": {"bar": "missed, with an error in a change of 21% (23% among films), against a bar of 11% and 64% for predicting no change", "least_change_taken_as_resolved": "26%"}, "refractive index": {"bar": "missed, with an error in a change of 4.1% among films, against a bar of 3.5% and 19% for predicting no change", "least_change_taken_as_resolved": "7%"}, "dielectric constant κ": {"bar": "missed, with an error in a change of 37% (45% among films), against a bar of 15% and 90% for predicting no change", "least_change_taken_as_resolved": "57%"}, "Tauc gap": {"bar": "missed, with an error in a change of 23%, against a bar of 9% and 39% for predicting no change", "least_change_taken_as_resolved": "26%"}, "mean bond length": {"bar": "missed, with an error in a change of 2.7% among films, against a bar of 2% and 22% for predicting no change", "least_change_taken_as_resolved": "4%"}, "mean coordination number": {"bar": "missed, with an error in a change of 13% (15% among films), against a bar of 10% and 69% for predicting no change", "least_change_taken_as_resolved": "17%"}}}, "atoms_in_the_cell": {"Al": 7, "O": 68, "Ta": 11, "Ti": 15}, "density_g_per_cm3": 5.174, "youngs_modulus_gpa": 82.61, "mean_coordination": 5.303, "mean_bond_length_angstrom": 1.896, "formation_energy_ev_per_atom": -3.16, "static_dielectric_constant": 17.86, "refractive_index": 2.111, "tauc_gap_ev": 4.421, "bulk_modulus_gpa": 55.601, "shear_modulus_gpa": 32.981, "electronic_dielectric_constant": 4.256, "hse06_gap_between_levels_at_gamma_ev": 4.346, "failures": [], "structure_from_the_learned_potential": {"cubic_cell_side_angstrom": 10.883, "positions_angstrom": {"Al": [[3.104, 4.896, 3.546], [6.155, 4.792, 3.146], [7.432, 3.298, 5.953], [2.031, 3.652, 6.039], [5.878, 2.927, 9.128], [7.37, 3.934, 0.597], [6.726, 0.321, 6.686]], "O": [[2.486, 9.902, 0.598], [9.017, 3.412, 4.797], [8.367, 2.33, 0.446], [9.581, 10.298, 1.029], [7.052, 7.786, 5.801], [3.09, 1.705, 0.075], [10.273, 0.821, 6.717], [1.084, 9.269, 6.677], [5.012, 0.721, 6.878], [6.068, 3.47, 7.288], [0.418, 6.601, 5.425], [5.214, 6.207, 6.951], [2.924, 2.248, 2.547], [0.389, 4.086, 6.552], [7.781, 1.579, 6.032], [2.47, 10.872, 5.462], [0.894, 0.525, 2.215], [4.09, 2.879, 8.83], [4.784, 9.962, 9.849], [3.024, 4.795, 7.039], [9.489, 7.763, 3.804], [9.4, 6.4, 6.904], [10.147, 5.26, 3.671], [8.128, 9.441, 9.547], [6.781, 9.769, 7.713], [6.322, 4.3, 4.937], [6.197, 6.597, 3.526], [6.827, 10.264, 5.15], [2.198, 2.052, 6.881], [7.067, 0.843, 2.875], [6.644, 5.544, 1.317], [9.158, 4.636, 0.98], [3.479, 6.496, 9.525], [8.708, 7.549, 0.818], [9.827, 7.926, 8.714], [3.871, 3.189, 5.403], [1.6, 0.509, 8.693], [4.05, 5.827, 4.733], [9.331, 10.594, 4.318], [0.515, 1.741, 4.696], [5.685, 2.991, 0.287], [8.511, 4.241, 6.972], [0.429, 8.205, 1.974], [7.176, 4.178, 9.615], [0.873, 5.988, 0.106], [3.502, 7.492, 1.138], [9.26, 8.915, 6.437], [7.467, 3.691, 2.571], [6.604, 1.307, 8.834], [0.343, 3.517, 1.76], [7.0, 0.004, 0.396], [0.279, 9.361, 10.29], [1.38, 6.875, 7.916], [1.04, 3.313, 9.786], [4.809, 10.109, 2.06], [1.907, 5.961, 2.735], [4.747, 0.896, 4.141], [7.178, 8.909, 3.026], [1.814, 3.881, 4.262], [4.505, 8.881, 4.549], [9.781, 5.059, 9.403], [3.549, 7.904, 6.577], [9.583, 1.89, 2.872], [3.183, 4.415, 0.481], [4.53, 4.224, 2.686], [1.707, 8.328, 4.136], [7.362, 6.86, 8.595], [5.976, 8.149, 0.55]], "Ta": [[0.71, 9.849, 1.176], [2.428, 2.148, 9.311], [0.476, 6.956, 3.48], [8.396, 8.973, 4.699], [5.271, 7.292, 5.216], [8.324, 0.827, 1.464], [4.236, 9.184, 0.611], [1.135, 2.272, 2.946], [3.836, 1.328, 5.665], [7.08, 7.359, 1.726], [9.972, 4.998, 5.714]], "Ti": [[1.063, 0.358, 6.945], [3.152, 6.477, 7.77], [4.937, 4.507, 6.302], [8.264, 5.244, 8.527], [9.581, 1.386, 4.999], [5.927, 10.497, 3.514], [9.481, 8.656, 10.4], [8.013, 8.332, 7.813], [6.504, 10.556, 9.56], [9.31, 3.769, 2.683], [2.695, 6.132, 0.261], [4.055, 3.012, 1.148], [10.791, 4.489, 10.817], [10.881, 7.7, 7.151], [2.635, 9.009, 5.428]]}}, "structure_relaxed_by_dft": {"cubic_cell_side_angstrom": 10.855, "positions_angstrom": {"Al": [[3.089, 4.866, 3.543], [6.133, 4.785, 3.123], [7.41, 3.292, 5.916], [2.013, 3.653, 6.051], [5.88, 2.898, 9.091], [7.347, 3.926, 0.59], [6.699, 0.341, 6.724]], "O": [[2.481, 9.846, 0.568], [8.988, 3.399, 4.779], [8.397, 2.353, 0.471], [9.565, 10.285, 1.087], [7.044, 7.76, 5.789], [3.086, 1.687, 0.066], [10.211, 0.808, 6.734], [1.081, 9.243, 6.656], [4.971, 0.702, 6.839], [6.058, 3.448, 7.248], [0.404, 6.575, 5.402], [5.214, 6.19, 6.934], [2.904, 2.268, 2.554], [0.377, 4.079, 6.573], [7.753, 1.575, 6.01], [2.453, 10.846, 5.44], [0.937, 0.511, 2.251], [4.102, 2.876, 8.807], [4.78, 9.929, 9.799], [3.013, 4.801, 7.036], [9.465, 7.751, 3.784], [9.343, 6.399, 6.872], [10.1, 5.248, 3.642], [8.117, 9.391, 9.523], [6.748, 9.717, 7.692], [6.297, 4.298, 4.917], [6.192, 6.579, 3.526], [6.804, 10.243, 5.159], [2.195, 2.055, 6.886], [7.054, 0.842, 2.89], [6.609, 5.526, 1.317], [9.128, 4.662, 0.969], [3.475, 6.53, 9.536], [8.706, 7.518, 0.827], [9.812, 7.865, 8.692], [3.836, 3.207, 5.376], [1.595, 0.489, 8.668], [4.022, 5.824, 4.723], [9.314, 10.574, 4.308], [0.525, 1.71, 4.73], [5.686, 2.96, 0.281], [8.486, 4.231, 6.942], [0.441, 8.163, 1.937], [7.162, 4.15, 9.584], [0.87, 5.981, 0.102], [3.527, 7.456, 1.193], [9.234, 8.909, 6.434], [7.443, 3.674, 2.559], [6.611, 1.274, 8.732], [0.333, 3.505, 1.739], [6.996, 0.041, 0.381], [0.253, 9.402, 10.246], [1.376, 6.852, 7.885], [1.043, 3.295, 9.754], [4.803, 10.097, 2.037], [1.906, 5.922, 2.7], [4.724, 0.917, 4.098], [7.149, 8.898, 3.023], [1.768, 3.887, 4.274], [4.498, 8.878, 4.533], [9.769, 5.035, 9.357], [3.558, 7.901, 6.569], [9.599, 1.892, 2.885], [3.182, 4.394, 0.455], [4.511, 4.218, 2.673], [1.7, 8.295, 4.112], [7.332, 6.833, 8.6], [5.99, 8.14, 0.53]], "Ta": [[0.706, 9.835, 1.18], [2.428, 2.138, 9.259], [0.468, 6.931, 3.447], [8.363, 8.966, 4.693], [5.254, 7.276, 5.213], [8.312, 0.835, 1.483], [4.232, 9.144, 0.599], [1.111, 2.273, 2.968], [3.812, 1.335, 5.626], [7.076, 7.342, 1.728], [9.942, 4.977, 5.697]], "Ti": [[1.045, 0.351, 6.927], [3.144, 6.484, 7.776], [4.91, 4.494, 6.292], [8.242, 5.227, 8.501], [9.551, 1.381, 5.022], [5.892, 10.466, 3.517], [9.482, 8.599, 10.354], [7.98, 8.289, 7.787], [6.499, 10.505, 9.533], [9.288, 3.767, 2.648], [2.693, 6.117, 0.298], [4.044, 2.983, 1.137], [10.768, 4.478, 10.783], [10.846, 7.676, 7.11], [2.632, 8.989, 5.405]]}}, "run_times": ["melt and quench on the learned potential PET-MAD-S 1.6 (with VASP's single points, to correct its pressure), 6 runs (101 to 104 atoms): 6,769 to 15,631 s each on 4 vCPUs (AMD EPYC).", "r²SCAN+rVV10 relaxation in VASP, 6 runs (101 to 104 atoms): 433 to 2,782 s each on 16 vCPUs (AMD EPYC).", "r²SCAN response to a field in VASP, 4 runs (101 to 102 atoms): 918 to 2,012 s each on 16 vCPUs (AMD EPYC, Intel Xeon).", "r²SCAN+rVV10 force constants in VASP, 4 runs (101 to 102 atoms): 611 to 878 s each on 16 vCPUs (AMD EPYC).", "r²SCAN+rVV10 elastic constants in VASP, 6 runs (101 to 104 atoms): 1,100 to 2,607 s each on 16 vCPUs (AMD EPYC, Intel Xeon).", "HSE06 levels in VASP, 4 runs (101 to 102 atoms): 134 to 275 s each on 16 vCPUs (AMD EPYC, Intel Xeon).", "r²SCAN optical spectrum in VASP, 4 runs (101 to 102 atoms): 748 to 884 s each on 16 vCPUs (AMD EPYC)."]}